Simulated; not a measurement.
{"fragment": "HCl", "formula": "HCl", "face": "RuAl(100)", "about": "Part of a network of reactions for the thermal atomic layer deposition of RuAl on itself. The slab was cut from the crystal at rev-vdW-DF2's lattice (a = 2.993 Å), and is 8.8 Å thick, with its lowest 57% of atoms held and Al outermost. In rev-vdW-DF2 it had the lowest surface energy of 8 endings of 5 low-index faces that aren't polar, each in its smallest cell, at chemical potentials midway between those of the film's equilibria with its two neighbouring solids. In rev-vdW-DF2's tests of this slab with Cl, CO and an adatom, a finer k-mesh than the energies' moved an energy of adsorption by up to 0.02 eV (0.9%), a wider cell (where the site was the same) by 0.02 eV (0.9%), and more held layers by 0.02 eV (1.2%), where the percentages are of those energies' mean size.", "method": "Plane-wave PAW DFT. rev-vdW-DF2 made the structures and vibrations, from starts that learned potentials proposed, and r²SCAN+rVV10, optB88-vdW and RPBE are single points on those structures. optB88-vdW is close kin to rev-vdW-DF2, so their agreement shows little, and RPBE has no dispersion, so it binds large fragments too weakly. A star marks what is adsorbed. Each fragment is alone in its cell on a clean face, where a film that grows is crowded and rough. Energies are electronic, with no zero-point energy unless they say so. The slab is Al48Ru36, with its lowest 48 atoms held, in a cell of 1.07 nm² by 27.5 Å, with a dipole correction. Its k-mesh is 2×2 shifted for structures and 3×3 for energies, which are extrapolated from a Gaussian smearing of 0.2 eV. Each energy had a search for lower electronic states. rev-vdW-DF2's also tested for a magnet, and the other methods have spin only where it found one. Free molecules and solids were relaxed in rev-vdW-DF2 too, in cells and meshes of their own, and each method has one cutoff for them and the slab. Atoms count as bonded within 1.22 times the sum of their covalent radii plus 0.1 Å, and hollows of different stacking aren't told apart. Wavenumbers are with the slab held still, so by the reduced mass the stretch of a bond to one of its atoms is too low, by up to about half where that atom is much the lighter.", "search": "The learned potential PET-MAD relaxed 32 starts, which were made by docking it at random sites. It then tried 16 changes to the lowest. Another learned potential relaxed 48 more starts. DFT relaxed 5 of the proposed structures.", "known_errors": ["Against 9 binding energies of H, O and small molecules on Ru, Rh and Ir, derived from measurements, the mean absolute error was 0.33 eV (29% of the mean size) in rev-vdW-DF2, 0.49 (43%) in r²SCAN+rVV10, 0.33 (29%) in optB88-vdW and 0.29 (25%) in RPBE. In rev-vdW-DF2, all of them were too strong. RPBE's error is mostly that of NH₃ and two alkanes, which it binds too weakly or not at all. In rev-vdW-DF2, 7 differences between them of over 0.2 eV (0.61 on average) were 25% off, and 100% had the right sign. So rev-vdW-DF2 missed our pass mark (0.2 eV and 25%, with differences under 50% off and 85% right in sign). Trends between faces are barely tested. No measured case had a halogen, a precursor or a large ligand, or was on Mo or a compound.", "A random 75 early fragments were searched again, about three times as hard and from another seed. In rev-vdW-DF2 that found a state over 0.1 eV lower (3% of a mean formation energy) in 6 of them, by at most 0.8 eV. The larger ones among them had had about 50 to 65 starts on PET-MAD, where later ones have 112."], "first_starts_that_became_something_else_on_PET-MAD": {"Cl* + H*": 25}, "adsorption_energy_eV": {"reaction": "HCl(g) → HCl*", "rev-vdW-DF2": -0.3, "r²SCAN+rVV10": -0.3, "optB88-vdW": -0.31, "RPBE": -0.05, "range": "0.26 eV, 108% of their mean size (0.01 eV without RPBE)", "signs": "agree"}, "desorption": {"about": "Whole, by detailed balance with an ideal gas, assuming that every collision sticks with no barrier, on 15 sites a nm². It may react sooner. The adsorbate's atoms vibrate harmonically on a rigid slab, with imaginary modes and those under 50 cm⁻¹ raised to that, which understates the entropy of what is loosely bound.", "°C": [200, 300, 400], "rev-vdW-DF2_zero_point_change_on_adsorbing_eV": 0.01, "free_energy_of_adsorption_at_10_Pa_eV": {"rev-vdW-DF2": [0.67, 0.86, 1.06], "r²SCAN+rVV10": [0.66, 0.86, 1.06], "optB88-vdW": [0.65, 0.85, 1.04], "RPBE": [0.91, 1.11, 1.31]}, "log10_rate_constant_per_s": {"rev-vdW-DF2": [11.2, 11.7, 12.0], "r²SCAN+rVV10": [11.2, 11.6, 12.0], "optB88-vdW": [11.1, 11.5, 11.9], "RPBE": [13.8, 13.8, 13.8], "range": [2.7, 2.3, 1.9], "range_without_RPBE": [0.1, 0.2, 0.1]}}, "in_rev-vdW-DF2": {"bonded": "no bond to the slab", "bonds_to_the_slab_Å": "none, and the nearest contact is 2.77 Å", "own_bonds_Å": {"Cl1–H2": 1.35}, "bader_charge_e": -0.19, "bader_charges_e": {"Cl1": -0.4, "H2": 0.21}, "work_function_eV": {"clean": 3.36, "with_it": 3.79}, "largest_move_of_a_slab_atom_Å": 0.05, "wavenumbers_cm-1": "20 20 58 404 407 2054", "poses_and_their_eV_above_it_on_the_structures_mesh": [["no bond to the slab", 0.0], ["no bond to the slab", 0.15]], "structure_Å": "Cl1 0.00 0.00 3.13; H2 0.01 0.02 1.78"}, "run_times": ["a search for a fragment's poses with the learned potential PET-MAD (86 atoms): 127 s on 16 vCPUs (AMD EPYC).", "relaxations with a learned potential, and not DFT (86 atoms): 7 s on one shared H100.", "rev-vdW-DF2 relaxation of a slab, 6 runs (84 to 86 atoms): 28 to 264 s each on 16 vCPUs (AMD EPYC).", "rev-vdW-DF2 single point on a slab, with a search for lower electronic states, 3 runs (84 to 86 atoms): 16 to 368 s each on 16 vCPUs (AMD EPYC).", "r²SCAN+rVV10 single point on a slab, with a search for lower electronic states, 2 runs (84 to 86 atoms): 105 to 156 s each on 16 vCPUs (AMD EPYC).", "optB88-vdW single point on a slab, with a search for lower electronic states, 2 runs (84 to 86 atoms): 30 to 63 s each on 16 vCPUs (AMD EPYC).", "RPBE single point on a slab, with a search for lower electronic states, 2 runs (84 to 86 atoms): 25 to 52 s each on 16 vCPUs (AMD EPYC).", "rev-vdW-DF2 force constants of an adsorbate by finite differences in the DFT code (86 atoms): 232 s on 16 vCPUs (AMD EPYC)."]}